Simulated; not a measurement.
{"formula": "Mn3NpO6F2", "space_group": "C2/m", "property": "a calculation that gave no result", "of": {"calculation": "a fit to the energies of spin orders", "settings": {"transition": "Curie"}}, "method": {"name": "a fit to the energies of spin orders, for the crystal as relaxed in r²SCAN+U (U = 1.7 eV on Mn and 1 eV on Np)", "program": "The DFT code for the ground state"}, "notes": ["The remaining notes are on the crystal's structure and ground state.", "The ground state's moments on neptunium are the spins alone, without the orbital moments that spin–orbit coupling brings. The real moments on neptunium, and their order, may be quite different, or they may vanish.", "In our tests on oxides, the gap in r²SCAN with a U missed measured ones by 0.5 eV on average, and was about as often too wide as too narrow.", "r²SCAN+U can choose the wrong magnetic order, or give one to a crystal that really has none."], "caution": "The crystal's structure or ground state is in some doubt; see the notes after the results.", "structure": {"cell": {"a": 10.635, "b": 6.139, "c": 4.554, "beta": 94.79}, "sites": [["Mn", "2a", 0, 0, 0], ["Mn", "4f", 0.25, 0.25, 0.5], ["Np", "2d", 0, 0.5, 0.5], ["O", "4i", 0.3116, 0, 0.2998], ["O", "8j", 0.0852, 0.2577, 0.2766], ["F", "4i", 0.164, 0, 0.7595]], "relaxed_in": "r²SCAN+U (U = 1.7 eV on Mn and 1 eV on Np)", "starting_structure": "a calculated one from the Alexandria database"}, "ground_state": {"method": "r²SCAN+U", "program": "dft", "energy_above_hull_meV_per_atom": 98, "magnetic_order": "ferromagnetic"}, "notes_on_the_results": {"notes": ["The calculation in r²SCAN+U (U = 1.7 eV on Mn and 1 eV on Np) gave no ordering temperature. The couplings were to be fitted to the energies of collinear orders. 12 runs were made, in cells of up to 24 atoms, of which 4 are left out, for moments that changed their sizes or directions. The k-meshes have 72 to 120 points. That leaves too few to fix the couplings, so there are no values. Spins that turn over or change size with their order don't follow a Heisenberg model.", "The remaining notes are on the crystal's structure and ground state.", "The gap depends on the magnetic order: on the k-points of the final runs in r²SCAN+U, an order with opposed spins at +7.2 meV per Mn or Np atom has a gap about 0.4 eV wider than the given order's."]}, "run_times": {"this_calculation": ["r²SCAN+U single point, 4 runs (12 atoms, 120 k-points, spin-polarised): 82 to 93 s each on 4 vCPUs (Intel Xeon), summing to 5.8 min.", "r²SCAN+U single point, 8 runs (spin-polarised): from 17 s (12 atoms, 120 k-points) to 1.7 min (24 atoms, 72 k-points) on 16 vCPUs (Intel Xeon), summing to 6.3 min.", "Together these used 2.1 vCPU-hours."]}}